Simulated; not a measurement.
{"formula": "MgTi2NiIr2Al2", "space_group": "P-4m2", "property": "relaxed structure and formation energy", "method": {"name": "r²SCAN", "program": "dft", "known_error": "On alloys and other crystals with few anions or none in our tests, it missed measured formation enthalpies by 0.05 eV per atom and volumes by 1.5% on average. Its competing phases and elements may have used any of our builds. Put on one zero, their energies agreed within 0.13 meV per atom in nine of ten, but about one magnetic run in fifty ended in another state."}, "notes": ["A learned potential took the relaxation's first steps, and DFT finished it. No distortion of lower symmetry was looked for, except any that an order of spins or orbitals brings, so the crystal may be unstable against one.", "The values with spin–orbit coupling rest on a further run, with no atom moved and the spins started along c. All the others leave it out.", "The hull is built from a list of measured and predicted phases of these elements, in the same method. Most of those were relaxed by a learned potential and then loosely by DFT, which in a few left the potential's cell as it was.", "In our tests the cohesive energies of 22 transition metals missed by 0.4 eV per atom on average, and a compound carries its elements' errors in proportion.", "A label such as Ir1 counts that element's sites, in the structure's order.", "The formation energy is relative to hcp Mg, ω-Ti (lower in r²SCAN than its usual form), ferromagnetic fcc Ni, fcc Ir and fcc Al.", "Our list of phases has no other structure of this formula, so none was compared.", "Its gap is called direct or indirect in the zone of the magnetic cell, which is twice as large as the crystal's primitive cell and folds its bands.", "r²SCAN can choose the wrong magnetic order, or give one to a crystal that really has none."], "caution": "Some of these results are doubtful; see the notes after them.", "values": {"formation_energy_eV_per_atom": -0.775, "energy_above_hull_meV_per_atom": 24, "cohesive_energy_eV_per_atom": 5.42, "band_gap_eV": 0.24, "gap_is_direct": true, "least_direct_gap_eV": 0.24, "density_g_per_cm3": 8.96, "volume_Å3_per_atom": 14.3, "magnetic_order": "antiferromagnetic", "kind_of_order_is_decided_in_this_method": true, "net_moment_μB_per_formula_unit": 0.0, "formation_energy_with_spin_orbit_eV_per_atom": -0.769, "band_gap_with_spin_orbit_eV": 0.25, "dimensions_of_bonding": 3, "is_polar": false, "nearest_neighbours_Å": {"Ir–Al": 2.61, "Ni–Al": 2.61, "Ti–Ir": 2.62, "Ti–Ni": 2.62, "Mg–Ti": 2.68}, "neighbours": {"Mg": "4 Ti at 2.68 Å, 4 Al at 2.69 Å and 6 Ir (4 at 3.05 and 2 at 3.08 Å)", "Ti": "2 Ni at 2.62 Å, 4 Ir (2 at 2.62 and 2 at 2.68 Å), 2 Mg at 2.68 Å and 5 Al (1 at 2.96 and 4 at 3.05 Å)", "Ni": "4 Al at 2.61 Å, 4 Ti at 2.62 Å and 6 Ir (4 at 3.05 and 2 at 3.08 Å)", "Ir1": "4 Ti at 2.68 Å, 4 Al at 2.69 Å, 4 Mg at 3.05 Å and 2 Ni at 3.08 Å", "Ir2": "4 Al at 2.61 Å, 4 Ti at 2.62 Å, 4 Ni at 3.05 Å and 2 Mg at 3.08 Å", "Al": "2 Ni at 2.61 Å, 4 Ir (2 at 2.61 and 2 at 2.69 Å), 2 Mg at 2.69 Å and 5 Ti (1 at 2.96 and 4 at 3.05 Å)"}, "lowest_mixture_of_other_formulas": [{"formula": "Ti13Ir8Al9", "space_group": "R3m", "share_of_atoms": 0.31, "formation_energy_eV_per_atom": -0.921, "structure_is_by_analogy": true}, {"formula": "Ir2TiAl", "space_group": "I4/mmm", "share_of_atoms": 0.295, "formation_energy_eV_per_atom": -1.078, "structure_is_from": "OQMD"}, {"formula": "Ni2TiAl", "space_group": "Fm-3m", "share_of_atoms": 0.167, "formation_energy_eV_per_atom": -0.636, "structure_is_from": "the Materials Project"}, {"formula": "Mg44Ir7", "space_group": "F-43m", "share_of_atoms": 0.145, "formation_energy_eV_per_atom": -0.228, "structure_is_from": "the Materials Project"}, {"formula": "NiAl", "space_group": "Pm-3m", "share_of_atoms": 0.083, "formation_energy_eV_per_atom": -0.676, "structure_is_from": "the Materials Project"}], "energy_above_that_mixture_meV_per_atom": 24}, "structure": {"cell": {"a": 4.312, "c": 6.152}, "sites": [["Mg", "1a", 0, 0, 0], ["Ti", "2g", 0, 0.5, 0.2584], ["Ni", "1c", 0.5, 0.5, 0.5], ["Ir", "1b", 0.5, 0.5, 0], ["Ir", "1d", 0, 0, 0.5], ["Al", "2g", 0, 0.5, 0.7393]], "relaxed_in": "r²SCAN", "before_relaxation": {"source": "a calculated one from the Open Quantum Materials Database", "space_group": "P-4m2", "cell": {"a": 4.346, "c": 6.128}, "sites": [["Mg", "1a", 0, 0, 0], ["Ti", "2g", 0, 0.5, 0.2612], ["Ni", "1c", 0.5, 0.5, 0.5], ["Ir", "1b", 0.5, 0.5, 0], ["Ir", "1d", 0, 0, 0.5], ["Al", "2g", 0, 0.5, 0.7405]]}}, "notes_on_the_results": {"notes": ["Spin–orbit coupling changes the gap by at most a third, and on average narrows the direct gaps by under a third of the least one, so the bands are taken not to be inverted by it.", "Calculated moments can open a gap as narrow as this crystal's in one that is really a metal, as r²SCAN's do in TaSe₂, though a real gap may also be wider."]}, "run_times": {"relaxation_and_ground_state": ["The learned potential PET-OMat, first guess at the structure, which DFT may not use (8 atoms): 11 s on 4 vCPUs (AMD EPYC).", "r²SCAN single point, 10 runs: from 8 s (8 atoms, 256 k-points, light settings) to 38 s (16 atoms, 128 k-points, spin-polarised, light settings) on 4 vCPUs (AMD EPYC), summing to 4.3 min.", "r²SCAN single point (16 atoms, 180 k-points, spin-polarised): 22 s on 16 vCPUs (AMD EPYC).", "r²SCAN relaxation, 3 runs (spin-polarised): from 18 s (8 atoms, 360 k-points, 6 steps) to 29 s (16 atoms, 243 k-points, 5 steps) on 16 vCPUs (AMD EPYC), summing to 67 s.", "r²SCAN single point with band energies, 3 runs (16 atoms, 180 k-points, spin-polarised): from 22 s (bands at 15 k-points) to 53 s (bands at 118 k-points) on 16 vCPUs (AMD EPYC), summing to 99 s.", "r²SCAN single point with band energies (16 atoms, 54 k-points, bands at 11 k-points, spin-polarised): 37 s on 4 vCPUs (AMD EPYC).", "r²SCAN+SOC single point with band energies, 2 runs (16 atoms, 54 k-points): 34 s (with a search for the band edges over many further k-points) and 39 s (bands at 11 k-points) on 16 vCPUs.", "Together these used 90 vCPU-minutes."]}}